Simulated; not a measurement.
{"formula": "Li2WO3(TeO3)", "space_group": "P2_1/c", "property": "the band gap in LAK, TASK, mTASK or HLE17, semilocal stand-ins for a hybrid", "method": {"name": "a meta-GGA made for gaps, starting from the crystal as relaxed in r²SCAN", "program": "VASP 6.6.1", "settings": {"functional": "TASK"}, "run_in": "TASK", "in_general": "Each meta-GGA is self-consistent on the ground state's structure and magnetic order, without spin–orbit coupling. Against measured gaps, our mean signed errors for s–p semiconductors and for insulators over 4.5 eV were: TASK +0.1 and −0.5 eV, mTASK +0.4 and +0.5, LAK −0.2 and −2.4, HLE17 −0.3 and −1.7, and r²SCAN −0.6 and −2.5. All were low for oxides with empty d shells, and TASK averaged −0.7 in oxides and fluorides. VASP gives the levels, and our own scripts find the band edges. Any check in GPAW calls Libxc through a wrapper of our own for LAK and HLE17, and makes some of its PAW files afresh."}, "structure": {"cell": {"a": 5.39, "b": 12.977, "c": 8.507, "beta": 124.83}, "sites": [["Li", "4e", 0.0423, 0.0674, 0.2391], ["Li", "4e", 0.262, 0.1449, 0.0192], ["W", "4e", 0.4756, 0.0926, 0.7567], ["Te", "4e", 0.1805, 0.7041, 0.932], ["O", "4e", 0.1582, 0.0564, 0.7629], ["O", "4e", 0.1928, 0.6924, 0.7092], ["O", "4e", 0.2214, 0.2486, 0.6917], ["O", "4e", 0.3058, 0.0211, 0.1622], ["O", "4e", 0.314, 0.0928, 0.5087], ["O", "4e", 0.3299, 0.6569, 0.4678]], "relaxed_in": "r²SCAN", "starting_structure": "a measured one from the Crystallography Open Database"}, "values": {"band_gap_in_TASK_in_eV": 4.57, "excess_of_the_least_direct_gap_over_the_band_gap_in_TASK_in_eV": 0}, "notes_on_the_results": {"notes": ["Band gap in TASK, by VASP, on the structure that r²SCAN gave: 4.57 eV, direct, at Γ.", "Band gap in r²SCAN itself, by our DFT code in the ground state: 4.02 eV, indirect, from Γ to a point near k = (0.02, 0.06, −0.41). Here k is in the reciprocal axes of the conventional cell."]}, "run_times": {"this_calculation": ["VASP, TASK ground state and band-edge search (40 atoms, 20 k-points): 26 min on 16 vCPUs (AMD EPYC)."]}}